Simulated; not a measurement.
{"formula": "Sr3Mg2Zn9", "space_group": "Immm", "property": "orbital make-up of the electronic states", "method": {"name": "r²SCAN, with Löwdin's projections of the states", "program": "our DFT code", "known_error": "In our tests on 61 crystals, our DFT code and VASP agreed within 0.05 eV on a centre and 1 point on a share nine times in ten, but another choice of orbitals often changes a share by 10 to 60% of itself, and typically moves a centre by 0.1 eV, or by 0.3 for an early metal's d and 0.7 for a metal's p."}, "notes": ["Our DFT code projects the states on free atoms' orbitals, made orthogonal by Löwdin's method, and our own script averages over energy, so counts and shares are approximate.", "A shell's centre is the mean energy of the middle 80% of its filled states, over all its element's atoms, and its marks are the means around their 10% and 90% points. Its count includes its share of the bonds, so a formally empty shell has one too.", "In our tests against measurement (in arXiv:1505.05245 and arXiv:2007.11150), r²SCAN put the d states of Zn and Cd 1.6 to 3.2 eV too high.", "Energies are from the Fermi level, and states are counted down to −17 eV. A shell may have gaps between its marks, so its centre is a mean and needn't be a level. Weight in a distant band can pull a mark far out, and the centre too.", "Densities of states are of both spins, and are converged to about 5%, except beside narrow peaks and in dips. Those at the Fermi level are averaged over about 0.1 eV, so beside a steep edge they take in its tail.", "The empty d shell of Sr is projected on for the shares, and not for the counts.", "The d shell of Sr is wide enough to take in part of the neighbours' states, so its weight at the Fermi level can be too high."], "caution": "Some of these results are doubtful; see the notes after them.", "values": {"filled_shells": {"Zn 3d": {"electrons_per_atom": 10.0, "centre_eV": -7.35, "lower_mark_eV": -7.7, "upper_mark_eV": -7.0}}, "states_at_the_fermi_level_per_eV_per_atom": 0.4, "mean_states_per_eV_per_atom_in_ranges_from_the_fermi_level": {"−1.5 to 0 eV": 0.42, "−0.3 to 0 eV": 0.43, "0 to 0.3 eV": 0.38, "0 to 1.5 eV": 0.38}, "shares_at_the_fermi_level_percent": {"Sr 4d": 39, "Zn 3d": 1, "the rest": 60}, "states_at_the_fermi_level_per_eV_per_atom_of_its_element": {"Sr 4d": 0.72, "Zn 3d": 0.005}}, "structure": {"cell": {"a": 4.598, "b": 9.108, "c": 13.998}, "sites": [["Sr", "2a", 0, 0, 0], ["Sr", "4i", 0, 0, 0.2903], ["Mg", "4h", 0, 0.183, 0.5], ["Zn", "2d", 0.5, 0, 0.5], ["Zn", "8l", 0, 0.2876, 0.135], ["Zn", "8l", 0, 0.3528, 0.3335]], "relaxed_in": "r²SCAN", "starting_structure": "a calculated one from the Alexandria database"}, "ground_state": {"method": "r²SCAN", "program": "our DFT code", "energy_above_hull_meV_per_atom": 8, "magnetic_order": "none"}, "notes_on_the_results": {"notes": ["Within 1.5 eV of the Fermi level the density of states, per eV and atom and averaged over about 0.1 eV, is highest (0.53) at −0.65 eV. Within 1.5 eV of the Fermi level it is lowest (0.29) at the upper end of that range.", "The rest of the states lies in shells that aren't named, such as most elements' outer s, or in no orbital, as between the atoms. At the Fermi level it is so large that the named shells are a poor description. Most metals' empty p shells aren't projected on, so their neighbours' counts and shares take in part of that weight."]}, "run_times": {"this_property": ["Our DFT code, r²SCAN single point with density of states, 2 runs (14 atoms, 9×9×9 k-mesh, 16×16×16 k-mesh for the density of states): 1.9 min each on 16 vCPUs (AMD EPYC).", "Of these, the runs added for the analysis of the shells (methods run: r²SCAN) used 30 vCPU-minutes.", "Of these, the runs added for the analysis of the Fermi level (methods run: r²SCAN) used 30 vCPU-minutes.", "A calculation may also rest on runs that weren't added for it."]}}